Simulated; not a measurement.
{"formula": "Fe3Al", "space_group": "Fm-3m", "property": "relaxed structure and ground state", "method": {"name": "PBE+D3", "program": "dft", "in_general": "The crystal is relaxed with density functional theory in a plane-wave PAW code, using PBE+D3, with spin. That is PBE, a GGA functional, with the D3(BJ) correction for dispersion forces. DFT starts from a learned potential's guess (PET-MAD or PET-OMat) where that lies near the starting structure, and from the starting structure too where the guess goes far. A few collinear magnetic orders are tried wherever a moment survives, and the relaxation keeps the starting symmetry unless such an order lowers it. All this is at 0 K, for perfectly ordered crystals, without zero-point energy, spin–orbit coupling or a Hubbard U."}, "values": {"volume_Å3_per_atom": 11.47, "density_g_per_cm3": 7.04, "formation_energy_eV_per_atom": -0.208, "band_gap_eV": 0.0, "magnetic_order": "ferromagnetic", "net_spin_moment_μB_per_formula_unit": 5.84, "largest_atomic_spin_moment_μB": 2.36}, "structure": {"cell": {"a": 5.683}, "sites": [["Fe", "4a", 0, 0, 0], ["Fe", "8c", 0.25, 0.25, 0.25], ["Al", "4b", 0.5, 0.5, 0.5]], "relaxed_in": "PBE+D3", "starting_structure": "a calculated one from the Materials Project", "before_relaxation": {"space_group": "Fm-3m", "cell": {"a": 5.774}, "sites": [["Fe", "4a", 0, 0, 0], ["Fe", "8c", 0.25, 0.25, 0.25], ["Al", "4b", 0.5, 0.5, 0.5]]}}, "notes_on_the_results": {"notes": ["Relaxed Fe₃Al: space group Fm-3m, 4 atoms in the primitive cell, 11.47 Å³ per atom, 7.04 g/cm³", "Neighbours: Fe1 has 8 Fe at 2.46 Å and 6 Al at 2.84 Å. Fe2 has 4 Al at 2.46 Å and 10 Fe (4 at 2.46 and 6 at 2.84 Å). Al has 14 Fe (8 at 2.46 and 6 at 2.84 Å).", "Formation energy: −0.208 eV per atom, from ferromagnetic bcc Fe (space group Im-3m) and fcc Al (space group Fm-3m).", "Magnetism: ferromagnetic, with a net moment of 5.84 μB per formula unit (μ₀M = 1.482 T). The moments within atomic spheres, whose radii are about 0.4 of each atom's shortest bond and so grow with it, are Fe1 2.36, Fe2 1.86, Al −0.08 μB.", "This is the lowest state found from 14 collinear starts. On the structure relaxed from parallel spins, rougher runs with fewer k-points give the states these energies in meV per Fe, by the share of pairs that are opposed: parallel, 0; 1/4 of Fe1–Fe2 at 2.46 Å, half of Fe2–Fe2 at 2.84 Å and half of Fe1–Fe1 at 4.02 Å, +43; 1/4 of Fe1–Fe2 at 2.46 Å, 1/3 of Fe2–Fe2 at 2.84 Å and half of Fe1–Fe1 at 4.02 Å, +63. With each relaxed and with the full k-points, the best other state lies 34 meV per Fe higher. The list leaves out further states, from +96 up.", "Band gap (PBE+D3): none, so it is a metal. The density of states at the Fermi level, averaged over about 0.1 eV, is 0.74 per eV per atom. Its spin polarisation is 43%, in favour of the minority spin."]}, "run_times": {"this_calculation": ["PBE+D3 single point, 15 runs: from 3 s (4 atoms, 6×6×6 k-mesh, spin-polarised) to 12 s (16 atoms, 216 k-points, spin-polarised, light settings) on 4 vCPUs (AMD EPYC), summing to 83 s.", "PBE+D3 single point (16 atoms, 490 k-points, spin-polarised): 12 s on 16 vCPUs (AMD EPYC).", "PBE+D3 relaxation, 2 runs (4 atoms, spin-polarised, 5 steps): 5 s (9×9×9 k-mesh) and 9 s (17×17×17 k-mesh) on 4 vCPUs (AMD EPYC).", "PBE+D3 relaxation, 3 runs (spin-polarised, 8 steps): from 8 s (8 atoms, 500 k-points) to 11 s (16 atoms, 210 k-points) on 16 vCPUs, summing to 29 s.", "PBE+D3 single point, 4 runs (spin-polarised, light settings): from 3 s to 20 s (both of those: 4 atoms, 9×9×9 k-mesh) on 4 vCPUs (AMD EPYC), summing to 36 s.", "PBE+D3 single point with band energies (4 atoms, 17×17×17 k-mesh, bands at 145 k-points, spin-polarised): 9 s on 4 vCPUs (AMD EPYC).", "s-dftd3, D3 dispersion energies at several volumes (4 atoms): 1 s on 4 vCPUs (Intel Xeon).", "Together these used 20 vCPU-minutes."]}}